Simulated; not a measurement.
{"film": "amorphous GeSe", "guest": "Ag", "method": "Plane-wave PAW DFT in our DFT code, at Γ, in fixed periodic cells with one added atom of the guest. Many starts were proposed by a learned potential, and r²SCAN found every structure here, with a cutoff of 330 eV, coarse grids and a held total spin. Energies are single points at those structures, with a free spin and the program's search for lower electronic states, in r²SCAN, r²SCAN+rVV10 and PBEsol at 570 eV, and in HSE06 and DD-PBE0 at 510 eV. (The cutoffs are smooth, and the program's warnings quote their upper ends, 10% higher.) Another method may prefer another site, spin or path than r²SCAN's. DD-PBE0 is PBE0 with 1/ε∞ of exact exchange, here 0.11. A full shell with a wide gap was tested for a magnetic state only in r²SCAN. There is no spin–orbit coupling, and no thermal or zero-point term. A cell's highest filled and lowest empty Kohn–Sham levels are given where they lie at the guest, shifted for its images, which can put them outside the gap.", "cells": "The film is modelled by 6 periodic cells, with no surface, which were chosen from 10 for a low energy and a wide gap. First a learned NEP potential quenched them from the melt at a median rate of about 0.5 K/ps under 0.3 GPa, and the learned PET-MAD-S 1.6 annealed those. r²SCAN, in an earlier build of our DFT code, then aged each by keeping whichever of over 100 local disturbances lowered it, and r²SCAN+rVV10 relaxed it to zero stress. This record uses 2 of them.", "check_against_measurements": "We found no measured energy of solution or charge level to check these against. In As₂Se₃, cells with Cu, Ag or Au are stablest at −1 at mid-gap, while tracers of all three drift as about +1 in the real glass. In HSE06, +1 lies under 0.1 eV higher (4% of the gap or less). The guest's Bader charge is nearly the same at both, so the glass holds the two further electrons. Ten ions' bonds in silica, two silicate glasses and As₂Se₃ were a mean of 3.7% from those in X-ray absorption, and mostly too long, which missed our mark of 3%. The measured ions have compensating charges nearby, which these lack, and six are in a glass of another composition.", "known_errors": "Cells scatter by a median 0.14 eV, and in 10 trials another seed's first search moved the stablest energy by a mean of 0.15 eV (each about 6% of a typical one), and at worst by 0.65 eV. In cells four times as large, 9 energies at charge +1 moved by a mean of 0.02 eV (about 1%), 16 at +2 by 0.10 eV (2%), and 10 at higher charges by 0.25 eV (5%), and at worst by 0.53 eV. About a tenth of charged sites have a potential that is centred away from the guest, and can be further off. VASP's r²SCAN, at the same structures, differed from 21 energies of solution by a mean of 0.04 eV (1.5%). A search twice as hard found a site over 0.1 eV lower for 16 of 81 charges, and ended that much higher for 3. Real films have rarer and deeper sites, and other defects, than a few small cells do, and their density may differ.", "film_alone": {"atoms_in_a_cell": {"Ge": 52, "Se": 52}, "density_g_per_cm3": 4.72, "r²SCAN_permittivity_at_Γ_as_a_median_of_three_cells": {"static": 15.19, "optical": 8.98}, "gap_at_Γ_eV": {"r²SCAN": 0.98, "r²SCAN+rVV10": 0.97, "PBEsol": 0.78, "HSE06": 1.33, "DD-PBE0": 1.3}}, "definitions": "An energy of solution is that of moving one atom from its own crystal (fcc Ag, relaxed in each semilocal method on a dense mesh), or from the vacuum, to the lowest site found in a cell. Any electrons go to or from the middle of that method's gap. A real contact sets another Fermi level, and each eV higher adds the charge × 1 eV, so a negative energy needn't mean that the metal dissolves. A charge is the whole cell's, and needn't be the guest's oxidation state. Its images are corrected by Kumagai and Oba's scheme. Charges from −1 to +2 were tried. A learned potential relaxed over 100 starts in a cell, in its voids and its bonds, and at each charge r²SCAN relaxed the lowest few and some others. The guest replaces no atom, so a slow reaction with the film could end lower. A charge has values only if r²SCAN leaves no loose electron, hole or spin in the film in at least half of the cells, though the film's own bonds may take up or give a pair of electrons. A level under 0 or over the gap lies in a band. Two of the film's atoms count as bonded up to 0.33 Å over their covalent radii's sum, unless both are Si, Ge, B or P and they share two or more N, O or C neighbours. A bond is listed as broken or made only if their distance also changes by over 0.5 Å, and a metal's contacts with metals, Si or Ge aren't listed.", "stablest_charge_at_mid-gap": {"r²SCAN": "−1", "r²SCAN+rVV10": "−1", "PBEsol": "−1", "HSE06": "+1", "DD-PBE0": "−1"}, "its_mean_energy_of_solution_eV": {"from_its_crystal": {"r²SCAN": 0.09, "r²SCAN+rVV10": 0.02, "PBEsol": -0.11}, "from_the_free_atom": {"r²SCAN": -2.78, "r²SCAN+rVV10": -3.15, "PBEsol": -3.2, "HSE06": -2.35, "DD-PBE0": -2.39}}, "references'_moments_μB": {"the_free_atom": 1.0}, "mean_charge_levels_over_the_valence_edge_eV": {"r²SCAN": {"+1/−1": 0.46}, "r²SCAN+rVV10": {"+1/−1": 0.44}, "PBEsol": {"+1/−1": 0.31}, "HSE06": {"+1/−1": 0.69}, "DD-PBE0": {"+1/−1": 0.63}}, "methods_agree_on": {"the_stablest_charge": false, "the_sign_from_its_crystal": false, "the_sign_from_the_free_atom": true}, "by_charge": {"−1": {"mean_from_its_crystal_eV": {"r²SCAN": 0.09, "r²SCAN+rVV10": 0.02, "PBEsol": -0.11}, "mean_from_the_free_atom_eV": {"r²SCAN": -2.78, "r²SCAN+rVV10": -3.15, "PBEsol": -3.2, "HSE06": -2.29, "DD-PBE0": -2.39}, "r²SCAN_lowest_sites": {"cell 1": {"from_its_crystal_eV": -0.07, "charge_correction_in_that_eV": 0.07, "film's_bonds_changed": {"broken": {"Ge–Se": 2}, "made": {"Ge–Se": 1}}, "neighbours_Å": "Ge 2.59, Se 2.62, Se 2.68, Se 3.08", "guest's_Bader_charge_e": 0.29, "cell's_moment_μB": 0, "atoms_within_3.6_Å_of_the_guest_xyz": "Ge 0.20 -1.91 1.74; Se 1.90 -0.01 -1.81; Se -2.20 1.37 0.71; Se 1.14 1.55 2.41; Se -2.40 -2.23 -0.51"}, "cell 2": {"from_its_crystal_eV": 0.25, "charge_correction_in_that_eV": 0.1, "film's_bonds_changed": {"broken": {"Ge–Se": 4}, "made": {"Ge–Se": 4}}, "neighbours_Å": "Ge 2.49, Se 2.60, Ge 2.70, Se 2.75, Se 2.85", "guest's_Bader_charge_e": 0.17, "cell's_moment_μB": 0, "atoms_within_3.6_Å_of_the_guest_xyz": "Ge 0.00 1.83 -1.69; Se 0.40 -1.77 1.87; Ge 1.61 -0.69 -2.06; Se -1.40 1.84 1.50; Se -2.21 -1.33 -1.22; Ge 2.48 1.82 1.23"}}}, "+1": {"mean_from_its_crystal_eV": {"r²SCAN": 0.15, "r²SCAN+rVV10": 0.11, "PBEsol": 0.05}, "mean_from_the_free_atom_eV": {"r²SCAN": -2.72, "r²SCAN+rVV10": -3.07, "PBEsol": -3.04, "HSE06": -2.35, "DD-PBE0": -2.34}, "r²SCAN_lowest_sites": {"cell 1": {"from_its_crystal_eV": 0.12, "charge_correction_in_that_eV": 0.07, "film's_bonds_changed": "none", "neighbours_Å": "Ge 2.55, Se 2.60, Se 2.66, Se 2.67", "guest's_Bader_charge_e": 0.28, "cell's_moment_μB": 0, "atoms_within_3.6_Å_of_the_guest_xyz": "Ge 0.40 -2.52 0.11; Se 1.26 0.79 -2.13; Se 0.27 -0.21 2.64; Se -2.66 0.26 0.09"}, "cell 2": {"from_its_crystal_eV": 0.17, "charge_correction_in_that_eV": 0.08, "film's_bonds_changed": "none", "neighbours_Å": "Se 2.60, Se 2.75, Se 2.80, Se 2.83, Se 3.20", "guest's_Bader_charge_e": 0.38, "cell's_moment_μB": 0, "atoms_within_3.6_Å_of_the_guest_xyz": "Se 2.47 0.65 -0.51; Se -2.57 0.13 0.98; Se -1.35 0.37 -2.43; Se -0.39 -2.77 -0.43; Se 0.05 -1.12 3.00; Ge -0.67 3.43 0.07"}}}}, "charges_with_no_value": {"0": "In r²SCAN a hole lies in the film, or in a new bond between its anions, in most or all of the cells.", "+2": "In r²SCAN a hole lies in the film, or in a new bond between its anions, in most or all of the cells."}, "doubts": ["Some of these results are doubtful; see the notes after them."], "notes_on_the_results": {"doubts": ["No lower charge than the stablest was tried."]}, "run_times": ["the guest's starting places, by geometry alone, 2 runs: 7 to 10 s each on 4 vCPUs (AMD EPYC 9755).", "relaxations with a learned potential, and not DFT, 16 runs (105 atoms): 2 to 25 s each on one shared H100.", "relaxations at each charge, in r²SCAN at the searches' cutoff, in our DFT code, 2 runs (105 atoms): 90 to 155 s each on one H100.", "single points in r²SCAN, then r²SCAN+rVV10, then PBEsol, with the search for lower states, in our DFT code, 6 runs (104 to 105 atoms): 242 to 910 s each on 8 vCPUs (AMD EPYC, AMD EPYC 9755).", "single points in HSE06, then DD-PBE0, with the search for lower states, in our DFT code, 2 runs (104 atoms): 42 to 49 s each on one H200.", "single points in HSE06, then DD-PBE0, with the search for lower states, in our DFT code, 4 runs (105 atoms): 47 to 50 s each on one H100.", "relaxations of the film with the guest taken out, in r²SCAN at the searches' cutoff, in our DFT code, 2 runs (104 atoms): 323 to 478 s each on 4 vCPUs (AMD EPYC 9755).", "single points in r²SCAN, with the search for lower states, in our DFT code, 2 runs (104 atoms): 140 to 158 s each on 8 vCPUs (AMD EPYC 9755).", "the free atom in r²SCAN, in our DFT code (1 atoms): 19 s on 8 vCPUs (AMD EPYC).", "the free atom in r²SCAN+rVV10, in our DFT code (1 atoms): 20 s on 8 vCPUs (AMD EPYC).", "the free atom in PBEsol, in our DFT code (1 atoms): 10 s on 8 vCPUs (AMD EPYC).", "the free atom in HSE06, in our DFT code (1 atoms): 25 s on 8 vCPUs (AMD EPYC).", "the free atom in DD-PBE0, in our DFT code (1 atoms): 23 s on 8 vCPUs (AMD EPYC 9755).", "the guest's own crystal, relaxed in r²SCAN, in our DFT code (1 atoms): 9 s on 8 vCPUs (AMD EPYC).", "the guest's own crystal, relaxed in r²SCAN+rVV10, in our DFT code (1 atoms): 10 s on 8 vCPUs (AMD EPYC).", "the guest's own crystal, relaxed in PBEsol, in our DFT code (1 atoms): 7 s on 8 vCPUs (AMD EPYC)."]}